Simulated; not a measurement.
{"formula": "DyCo3B2", "space_group": "P6/mmm", "property": "electric field gradients and quadrupole couplings", "method": {"name": "r²SCAN", "program": "our DFT code", "known_error": "In our tests on 74 crystals, none a known magnet or with a U, 83 quadrupole couplings lay typically 10% from the measured ones, but small ones can be far off, and in four salts with nearly degenerate d orbitals Fe's Mössbauer splittings were mostly 1.6 to 3 times too large."}, "notes": ["The gradients are for atoms at rest. Vzz is the tensor's principal value of largest size. A coupling is the size of eQVzz/h, for the isotope's tabulated quadrupole moment Q (Stone, IAEA, INDC(NDS)-0833, 2021).", "The gradients are those of the magnetic state, whose order, uneven filling of the orbitals or slight distortion can give a site a gradient or an asymmetry that the structure's symmetry forbids. Where it makes a site's atoms differ, the largest is given. An NQR line leaves out the hyperfine field of that order, which would split it.", "In our tests on five metals of lanthanides with 4f in the core, each relaxed in both codes, our DFT code's and VASP's gradients at atoms other than the lanthanide and Pt differed by up to a quarter, and small ones and their asymmetries by more.", "Any hyperfine field from the 4f moments of Dy is left out.", "The remaining notes are on the crystal's structure and ground state.", "Dy is calculated as trivalent, with its 4f electrons held in the core, so their moment and levels are left out. Its PAW file is pslibrary's, regenerated with an added f projector that was set by agreement with VASP.", "r²SCAN puts the magnetic metals Cr, Fe and Co too low in energy beside many of their compounds, so one that has been made can seem unstable, most of all where that element is among its competing phases.", "r²SCAN can give a metal moments that are too large, or that the real one lacks, and can choose the wrong order."], "caution": "Some of these results are doubtful; see the notes after them.", "values": {"sites": {"Dy": {"Vzz_1e21_V_per_m2": null}, "Co": {"Vzz_1e21_V_per_m2": 4.03, "asymmetry": 0.79, "isotope": "59Co", "quadrupole_coupling_size_MHz": 40.9, "highest_NQR_line_MHz": 8.18}, "B": {"Vzz_1e21_V_per_m2": -0.22, "asymmetry": 0.13, "Vzz_axis": "along c", "isotope": "11B", "quadrupole_coupling_size_MHz": 0.216, "highest_NQR_line_MHz": 0.108}}}, "structure": {"cell": {"a": 5.022, "c": 2.936}, "sites": [["Dy", "1a", 0, 0, 0], ["Co", "3g", 0.5, 0, 0.5], ["B", "2c", "1/3", "2/3", 0]], "relaxed_in": "r²SCAN", "starting_structure": "a measured one from the Crystallography Open Database"}, "ground_state": {"method": "r²SCAN", "program": "our DFT code", "energy_above_hull_meV_per_atom": 20, "magnetic_order_without_4f_moments": "antiferromagnetic"}, "notes_on_the_results": {"notes": ["In 10²¹ V/m², Vzz comes out as +33.9 (asymmetry 0.00) at Dy. That isn't given as a value, since the 4f electrons are frozen as a round shell, which leaves out their own gradient.", "By Löwdin's projections, B's p orbital along the axis of Vzz holds 0.92 electrons, and the two across it 0.92 each on average. These counts move charge from anions to cations, so they compare only between sites with like neighbours, and to about 0.03 electron. In our tests an imbalance of under 0.2 electron followed the gradient poorly.", "At Co, a coarser mesh of k-points may change the gradient by up to a quarter, or by 0.04 × 10²¹ V/m² where it is small."]}, "run_times": {"this_property": ["Our DFT code, r²SCAN single point with electric field gradients, 2 runs (12 atoms, spin-polarised): 37 s (672 k-points) and 58 s (1,440 k-points) on 16 vCPUs (AMD EPYC).", "Our DFT code, r²SCAN single point (12 atoms, 850 k-points, spin-polarised): 69 s on 16 vCPUs (AMD EPYC).", "Together these used 44 vCPU-minutes."]}}